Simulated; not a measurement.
{"formula": "Fe2TiO4", "space_group": "Imma", "property": "the elastic constants, and the bulk, shear and Young's moduli, in HSE06", "method": {"name": "small strains in HSE06, starting from the crystal as relaxed in HSE06", "program": "dft", "run_in": "HSE06", "in_general": "The crystal is relaxed in HSE06, with D3 dispersion if its ground state is in HSE06+D3 or has layers, chains or molecules, and strained slightly along each independent direction, in its magnetic order. Each cell's atoms are relaxed on a coarse k-mesh, and r²SCAN's change of stress on a fine one corrects for that, except in magnetic, correlated or nearly gapless insulators. The moduli are Hill's means at 0 K. The DFT code relaxes the crystal and each strained cell's atoms, and gives the stresses. Our own scripts combine them and fit the constants.", "caveats": ["The real crystal is a cubic inverse spinel, with Ti and Fe mixed on the octahedral sites. This is an ordered model of it, in Imma, whose a and b axes lie at 45° to the cube's."]}, "caution": "Some of these results are doubtful; see the notes after them.", "values": {"bulk_modulus_in_HSE06_in_GPa": null, "shear_modulus_in_HSE06_in_GPa": null, "Young's_modulus_in_HSE06_in_GPa": null}, "structure": {"cell": {"a": 5.863, "b": 5.952, "c": 8.881}, "sites": [["Fe", "4c", 0.25, 0.25, 0.25], ["Fe", "4e", 0, 0.25, 0.638], ["Ti", "4a", 0, 0, 0], ["O", "8h", 0, 0.0052, 0.2175], ["O", "8i", 0.2247, 0.25, 0.0021]], "relaxed_in": "HSE06", "starting_structure": "a guess, made by putting its elements into the structure of NiFe2O4 from the Materials Project"}, "notes_on_the_results": {"notes": ["There are no reliable elastic constants in HSE06. A strained cell lies 2.2 meV per atom lower than it would if its stress were linear in the strain, so the stresses give no reliable elastic constants. That can happen where a strain lets an open shell's orbitals or spins settle into another state, or where the crystal is near an instability.", "A linear fit to the stresses all the same gives, in GPa, C₁₁ = 222, C₁₂ = 88.9, C₁₃ = 145, C₂₂ = 323, C₂₃ = 126, C₃₃ = 238, C₄₄ = 77.9, C₅₅ = 65.7, C₆₆ = −16.1 (atoms relaxed under strains of about 1%, x along a and y in the plane of a and b). By those the crystal would be mechanically unstable. These numbers may be far off, and don't count as results."]}, "run_times": {"this_calculation": ["HSE06 relaxation in a fixed cell for the elastic constants, 7 runs (14 atoms, 75 k-points, spin-polarised): from 4.3 min (3 steps) to 1.7 h (11 steps) on 16 vCPUs, summing to 4.5 h."]}}